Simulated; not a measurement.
{"formula": "Cr2S2IBr", "space_group": "Pmm2", "property": "Bader charges", "method": {"name": "r²SCAN+rVV10, with Bader's analysis of the density", "program": "our DFT code", "known_error": "In our tests on over 100 crystals, our DFT code's and VASP's mean charges of an element differed by 0.01 e in the median, and by about 0.3 e at most, in perchlorates, where our DFT code's match a calculation with all the electrons."}, "notes": ["Sites are numbered by element in the order of the structure's list, and are given only where an element's atoms differ by 0.05 e or more.", "A Bader charge is not an oxidation state: in a salt it's usually smaller, and in an alloy it also counts how the atoms share the space.", "Our own script averages the atoms' charges, and gives any maximum of the density on a bond between two like atoms of a non-metal or metalloid to those atoms.", "The values leave out spin–orbit coupling.", "The remaining notes are on the crystal's structure and ground state.", "Without a U, the gap in r²SCAN+rVV10 of a compound with moments on an open d shell can be several times too narrow.", "r²SCAN+rVV10 can choose the wrong magnetic order, or give one to a crystal that really has none."], "caution": "The crystal's structure or ground state is in some doubt; see the notes after the results.", "structure": {"cell": {"a": 3.609, "b": 4.729, "c": 8.406}, "sites": [["Cr", "1a", 0, 0, 0], ["Cr", "1d", 0.5, 0.5, 0.2385], ["S", "1b", 0, 0.5, 0.05], ["S", "1c", 0.5, 0, 0.1888], ["I", "1b", 0, 0.5, 0.4758], ["Br", "1c", 0.5, 0, 0.7901]], "relaxed_in": "r²SCAN+rVV10", "starting_structure": "a calculated one, made by putting other elements into a structure from the Materials Project or the Crystallography Open Database and relaxing it with the learned potential PET-OMat"}, "values": {"mean_charges_e": {"Cr": 1.39, "S": -0.92, "I": -0.39, "Br": -0.54}, "charges_of_unlike_sites_e": {"Cr1": 1.43, "Cr2": 1.35}, "mean_basin_volumes_Å3": {"Cr": 10.0, "S": 23.1, "I": 42.5, "Br": 34.7}}, "ground_state": {"method": "r²SCAN+rVV10", "program": "our DFT code", "energy_above_hull_meV_per_atom": 9, "magnetic_order": "ferromagnetic", "kind_of_order_is_decided_in_this_method": false}, "notes_on_the_results": {"notes": ["The remaining notes are on the crystal's structure and ground state.", "The magnetic order is undecided, since the lowest states are too close to rank with confidence.", "The gap depends on the order: in r²SCAN+rVV10 and on the same k-points, another state, with opposed spins and no net moment, has a gap that is 0.14 eV wider."]}, "run_times": {"this_property": ["Our DFT code, r²SCAN+rVV10 single point with Bader charges (6 atoms, 280 k-points, spin-polarised): 26 s on 4 vCPUs (AMD EPYC)."]}}